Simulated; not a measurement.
{"formula": "PuMn2", "space_group": "R-3m", "property": "optical response and colour of a metal", "method": {"name": "r²SCAN", "program": "dft", "known_error": "In our tests on 21 metals, its reflectance near 633 nm missed the measured one by 4 percentage points in the median, but by 19 to 28 in copper, TiN and AuAl₂, and in an earlier test by 38 in VN."}, "notes": ["The spectrum is that of independent particles, without local fields or spin–orbit coupling. The free electrons' damping isn't calculated, but taken as 0.1 eV. The transitions between bands are smeared by 0.1 eV, and their lifetimes, which would smooth peaks and dips, are left out.", "A reflectance is a flat surface's at normal incidence, and the colour is that of its mirror reflection in daylight. They and ε are means over polarisations. The film is free-standing and has that mean ε, and the sunlight is AM1.5G. The sphere is far smaller than the wavelength, and a value for a range is a mean over photon energy.", "These are the figures of the magnetic order that is given, and can change much with that order. The plasma energy and colour can be far off if the moments are false. Correlation, which makes the electrons of a narrow f band heavier, is left out, so the real plasma energies are probably lower. r²SCAN misplaces the f levels of Pu, so the transitions from or to them are unreliable.", "The lowest plasmon is taken as the first energy at which ε₁ rises through zero with an ε₂ under 2, or under 5 if that zero is sharp. The strongest peak of energy loss can lie far higher. Over 8 eV ε₁ often grazes zero, so the plasmon can be many eV wide, and another zero could have counted. Its energy hasn't been tested against measurement.", "The remaining notes are on the crystal's structure and ground state.", "A partly filled 5f shell has several states in r²SCAN, and a calculation can end in one that is up to 0.1 eV per atom above the lowest, with another gap and another ranking of the magnetic orders. In our tests, r²SCAN's volumes for metals with moments on plutonium ran from 6% too small to 10% too large. An order of the 5f electrons can distort a crystal far more here than it really does: in our tests it strained a cubic one by 3.5%.", "The ground state's moments on plutonium are the spins alone, without the orbital moments that spin–orbit coupling brings. The real moments on plutonium, and their order, may be quite different, and in many such metals they vanish.", "DFT can miss strong correlation in the 5f bands of plutonium, so the real states at the Fermi level may be quite different.", "r²SCAN can give a metal moments that are too large, or that the real one lacks, and can choose the wrong order.", "r²SCAN's large moments on Mn made several metals' volumes over 5% too large in our tests."], "caution": "The crystal's structure or ground state is in some doubt; see the notes after the results.", "values": {"unscreened_plasma_energy_of_free_electrons_eV": 2.74, "least_unscreened_plasma_energy_over_polarisations_eV": 2.62, "polarisation_of_plasmon_and_onset": "along c", "lowest_plasmon_eV": 13.97, "interband_onset_eV": null, "reflectance_percent": {"450 nm": 52, "550 nm": 60, "633 nm": 62, "650 nm": 62}, "permittivity_at_633_nm": {"ε1": -5.8, "ε2": 26}, "interband_ε2": {"0.5 eV": 68, "0.75 eV": 62, "1 eV": 49, "1.25 eV": 44, "1.5 eV": 36, "2 eV": 25, "3 eV": 14, "5 eV": 8.1}, "plasmonic_quality_−ε1/ε2_at_633_nm": 0.22, "colour_CIELAB": {"L*": 82, "a*": -1, "b*": 7, "C*": 7}, "sunlight_absorbed_by_an_opaque_piece_percent": 38, "daylight_through_a_10_nm_film_percent": 20, "width_of_hyperbolic_range_eV": 0.0, "absorption_of_a_small_sphere_in_water_um2_per_um3": {"400 to 700 nm": 15, "700 to 1350 nm": 3.7}, "mean_interband_ε2_from_800_to_2500_nm": 51}, "structure": {"cell": {"a": 5.55, "c": 12.184}, "sites": [["Pu", "6c", 0, 0, 0.3776], ["Mn", "3a", 0, 0, 0], ["Mn", "9d", 0.5, 0, 0.5]], "relaxed_in": "r²SCAN", "starting_structure": "a measured one from the Crystallography Open Database"}, "ground_state": {"method": "r²SCAN", "program": "dft", "energy_above_hull_meV_per_atom": 0, "magnetic_order": "ferrimagnetic", "kind_of_order_is_decided_in_this_method": false}, "notes_on_the_results": {"notes": ["The free electrons' plasma energy is 2.74 eV (2.6 across c and 3.0 along c). The plasmon is given for light polarised along c, where the crystal conducts best. That polarisation's ε₁ first rises through zero at 0.32 eV, but with an ε₂ of 105 that is too damped to count as a plasmon. The lowest zero that is sharp, or has little loss, is the plasmon at 13.97 eV.", "For light polarised along c, the ε₂ of the transitions between bands is already over 1 at 0.3 eV, the lowest energy that is looked at, so no onset is given. A clear window, in which it stays under 1 just above the plasmon, is looked for only where the plasmon lies under 5 eV.", "At 633 nm, depending on the polarisation, it reflects 61% across c and 65% along c, a contrast of 4 points.", "The absorption of a small sphere of it in water has no strong, clear peak between 0.5 and 5 eV, but rises to 67 μm² per μm³ by 5 eV. The sphere's plasmon needs ε₁ near −3.5 and a small ε₂.", "From 2.75 eV to 3.18 eV, ε₁ is negative for one polarisation and positive for another, and that is the widest of several such stretches. But to count as hyperbolic it has to be larger in size than ε₂ in both, and no such range is 0.05 eV wide. Within that stretch it comes nearest at 3.00 eV, where ε is −2.7 + 13i across c and 1.9 + 17i along c.", "The remaining notes are on the crystal's structure and ground state.", "Its volume ends 12% larger than in the measured structure from which it began, which is beyond the usual error.", "The crystal's relaxation began in space group Fd-3m with 6 atoms in the primitive cell, and didn't keep that symmetry.", "The magnetic order is undecided, since the lowest states are too close to rank with confidence.", "Its orders lie further apart than couplings of spins could put them, mostly by their fillings of the 5f orbitals, so the order is in doubt."]}, "run_times": {"this_property": ["r²SCAN single point with independent-particle optics (6 atoms, 900 k-points, 77 empty bands, spin-polarised): 54 min on 4 vCPUs (AMD EPYC)."]}}